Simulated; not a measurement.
{"formula": "Rb4Ag2SbAs", "space_group": "Amm2", "property": "effective masses", "method": {"name": "r²SCAN+rVV10 without spin–orbit coupling or phonons, as the bare bands' conductivity masses, averaged over each edge's carriers at 300 K", "program": "The DFT code and BoltzTraP2 26.3.1", "known_error": "We have no test on bands as narrow as its holes', whose masses depend strongly on the functional, and whose real carriers often hop as small polarons, while in our tests the electrons' masses of 12 semiconductors were 8% off HSE06's."}, "notes": ["A carrier's mass is the harmonic mean over directions.", "The distance to the next band is the least at one k-point, among the states within 0.1 eV of the edge.", "Spin–orbit coupling on its heavy atoms can change the masses markedly.", "The remaining notes are on the crystal's structure and ground state.", "The gap in r²SCAN+rVV10 is typically 20 to 30% too narrow, by our tests."], "structure": {"cell": {"a": 6.325, "b": 10.658, "c": 8.195}, "sites": [["Rb", "4d", 0, 0.165, 0], ["Rb", "4e", 0.5, 0.1752, 0.2927], ["Ag", "4c", 0.264, 0, 0.6634], ["Sb", "2a", 0, 0, 0.4063], ["As", "2b", 0.5, 0, 0.9136]], "relaxed_in": "r²SCAN+rVV10", "starting_structure": "a calculated one from the Open Quantum Materials Database"}, "values": {"electron_mass_mₑ": 0.43, "electron_masses_by_direction_mₑ": {"along a": 0.24, "along b": 0.6, "along c": 0.9}, "electron_density_of_states_mass_mₑ": 0.54, "effective_density_of_conduction_states_at_300_K_per_cm3": 9.9e+18, "conduction_bottom_at": "Γ", "distance_to_the_next_conduction_band_eV": 0.11, "hole_mass_mₑ": 3.5, "hole_masses_by_direction_mₑ": {"along c": 2.2, "along a": 3.5, "along b": 8.7}, "hole_density_of_states_mass_mₑ": 7.2, "effective_density_of_valence_states_at_300_K_per_cm3": 4.9e+20, "valence_top_at": "Γ", "distance_to_the_next_valence_band_eV": 0.14}, "ground_state": {"method": "r²SCAN+rVV10", "program": "dft", "energy_above_hull_meV_per_atom": 2, "magnetic_order": "none"}, "run_times": {"this_property": ["r²SCAN+rVV10 single point with band energies, 2 runs (8 atoms, 36 k-points): 9 s (bands at 1 k-point) and 16 s (bands at 39 k-points) on 4 vCPUs (AMD EPYC).", "r²SCAN+rVV10 single point with band energies, 5 runs (8 atoms, 36 k-points): from 14 s (bands at 251 k-points) to 21 s (bands at 320 k-points) on 16 vCPUs (AMD EPYC), summing to 88 s.", "BoltzTraP2, band interpolation and Boltzmann transport (8 atoms, 6 bands, 748 irreducible k-points): 20 s on 4 vCPUs (AMD EPYC).", "Together these used 26 vCPU-minutes."]}}